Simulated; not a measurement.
{"formula": "TiCoPdSn", "space_group": "I-4m2", "property": "magnetocrystalline anisotropy and orbital moments", "method": {"name": "r²SCAN with spin–orbit coupling, in the projected form, by second variation, summed by tetrahedra", "program": "dft", "known_error": "On 20 ferromagnetic metals in our tests, given their measured structures and orders, it had the measured easy direction for 16 and the anisotropy constant within a factor of two for 10, but another order can reverse its sign. r²SCAN has no unique form for spins that can tilt. On 60 random magnets with small cells, in the DFT code but with smearing, older PAW data and coarser k-meshes, the spin–orbit part in its multicollinear form, which we trust less, differed from the projected form's by a median of 21%, and had the other sign for 6. In the projected form, second variation came within 10% of self-consistent runs for 56 of the 58 of those that had both."}, "notes": ["The anisotropy field is 2K/M, the magnetic hardness is √(K/μ₀M²), and the bound on the energy product is for a coercivity as large as that field.", "The anisotropy is for 0 K, and includes the dipolar energy. We haven't tested the orbital moments against measurements.", "The remaining notes are on the crystal's structure and ground state.", "r²SCAN puts the magnetic metals Cr, Fe and Co too low in energy beside many of their compounds, so one that has been made can seem unstable, most of all where that element is among its competing phases.", "r²SCAN can give a metal moments that are too large, or that the real one lacks, and can choose the wrong order."], "values": {"anisotropy_constant_MJ_per_m3": 0.24, "anisotropy_energy_meV_per_magnetic_atom": 0.092, "easy_axis": "c", "direction_is_clear_of_the_k_point_error": true, "anisotropy_field_T": 2.6, "magnetic_hardness_parameter": 2.4, "bound_on_the_energy_product_kJ_per_m3": 10, "spin_magnetisation_T": 0.23, "orbital_moments_μB": {"spins along c": {"Ti": -0.006, "Co": 0.061, "Pd": 0.01}, "spins along a": {"Ti": -0.007, "Co": 0.058, "Pd": 0.002}}}, "structure": {"cell": {"a": 4.188, "c": 7.027}, "sites": [["Ti", "2a", 0, 0, 0], ["Co", "2c", 0, 0.5, 0.25], ["Pd", "2d", 0, 0.5, 0.75], ["Sn", "2b", 0, 0, 0.5]], "relaxed_in": "r²SCAN", "starting_structure": "a calculated one from the Alexandria database"}, "ground_state": {"method": "r²SCAN", "program": "dft", "energy_above_hull_meV_per_atom": 94, "magnetic_order": "ferromagnetic"}, "notes_on_the_results": {"notes": ["Spin–orbit coupling is added to the collinear state by second variation. In r²SCAN the spin moments within atomic spheres are Ti −0.24, Co 1.55, Pd 0.06 μB.", "The easy axis is c. Spins at right angles to it, along a, cost 0.092 meV per magnetic atom more, so K = 0.240 MJ/m³, to within about 0.034 from the k-points and how they are summed.", "In meV per magnetic atom, the energy along a less that along c is made of +0.107 from spin–orbit coupling in second variation with smearing, −0.014 from removing the smearing and −0.002 from the dipolar fields between the atoms (without a sample's shape). Half the change in each element's spin–orbit energy is Ti +0.003, Co +0.135, Pd −0.035, Sn +0.003. That splits what two elements cause together equally between them, and would add up to the first part if second order were exact.", "Orbital moments are means over a site's atoms, projected on orthogonalised (Löwdin) atomic orbitals, in second variation, and positive where parallel to the atom's spin.", "The dipolar part is summed over the spin density of the run without spin–orbit coupling. It leaves out each atom's field on itself, taking an atom to be all the points that lie nearest to it.", "In its projected form, r²SCAN sees the spin density only along the direction that is being tested, so a tilt of the spins away from that direction has no exchange field.", "The finest k-mesh has 16,200 points. The directions' energies are summed on it by tetrahedra, which have no smearing but converge more slowly with the k-mesh. The density, the spin and orbital moments and the elements' shares have a Gaussian smearing of 0.1 eV. The PAW data and the cutoff, of 561 eV, are the defaults of the DFT code."]}, "run_times": {"this_property": ["r²SCAN single point (4 atoms, 600 k-points, spin-polarised): 11 s on 4 vCPUs (Intel Xeon).", "NumPy and SciPy, dipolar sum over the spin density: 1 s on 4 vCPUs (Intel Xeon).", "r²SCAN single point with force-theorem magnetic anisotropy, continued from the converged state, 2 runs (4 atoms, 600 k-points, spin-polarised): 71 s (4,800-point k-mesh for the non-self-consistent bands) and 3.1 min (16,200-point k-mesh for the non-self-consistent bands) on 4 vCPUs (Intel Xeon).", "Together these used 18 vCPU-minutes."]}}